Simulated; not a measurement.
{"formula": "KScGeS4", "space_group": "P2_1/m", "property": "refractive index and optical absorption", "method": {"name": "r²SCAN+rVV10 by independent particles, moved to HSE06's gap, without excitons, local fields, phonons or spin–orbit coupling", "program": "dft", "known_error": "In our tests on 54 crystals with direct gaps over 1.2 eV, it missed the refractive index measured below the gap by 3% on average, while Abbe numbers were about a quarter too high, and absorption near the edge was often only half the measured."}, "notes": ["The onsets share the error of HSE06's gap. In our tests on 150 semiconductors to which it gave 1 to 4 eV, HSE06 missed the measured gap by 0.3 eV on average, and was up to about 1 eV too narrow in ionic ones.", "Coordinates of k are in the reciprocal axes of the conventional cell.", "The remaining notes are on the crystal's structure and ground state.", "The gap in r²SCAN+rVV10 is typically 20 to 30% too narrow, by our tests."], "structure": {"cell": {"a": 6.223, "b": 6.593, "c": 8.496, "beta": 108.26}, "sites": [["K", "2e", 0.2566, 0.25, 0.4463], ["Sc", "2e", 0.2814, 0.25, 0.9499], ["Ge", "2e", 0.7343, 0.25, 0.8359], ["S", "2e", 0.9387, 0.25, 0.6705], ["S", "2e", 0.9689, 0.25, 0.0869], ["S", "4f", 0.4891, 0.5046, 0.7991]], "relaxed_in": "r²SCAN+rVV10", "starting_structure": "a calculated one from the Alexandria database"}, "values": {"refractive_index_at_long_wavelengths": 2.27, "electronic_permittivity": 5.16, "refractive_index_at_589_nm": 2.39, "refractive_index_at_589_nm_by_polarisation": {"nearly perpendicular to the ab plane": 2.31, "along b": 2.37, "at 9° from a": 2.49}, "birefringence_at_long_wavelengths": 0.142, "birefringence_at_589_nm": 0.181, "abbe_number": null, "onset_of_direct_absorption_at_1_per_μm_eV": 3.1, "onset_above_band_gap_eV": 0.42, "onset_of_direct_absorption_at_10_per_μm_eV": 3.83, "direct_absorption_at_589_nm_per_μm": 0, "efficiency_of_an_ideal_solar_cell_0.5_μm_thick_by_direct_absorption_percent": 3.2}, "ground_state": {"method": "r²SCAN+rVV10", "program": "dft", "energy_above_hull_meV_per_atom": 43, "magnetic_order": "none"}, "notes_on_the_results": {"notes": ["Every transition is moved up by 0.74 eV, which makes the least direct gap 2.71 eV, as in HSE06. The band gap in HSE06 is 2.68 eV, and without phonons nothing is absorbed between the two.", "The transition across r²SCAN+rVV10's least direct gap, at the zone-boundary point k = (0.5, 0, −0.5), is forbidden or nearly so: its Kane energy 2|p|²/m is under 0.01 eV. The first transition at that point whose mean Kane energy is 1 eV or more lies 1.54 eV higher.", "Direct absorption that is under 1 per μm, but can still matter in a thick piece, begins at the least direct gap of 2.71 eV.", "Some polarisation reaches 1 per μm at 3.07 eV, and at 3.65 eV all of them do, a spread of 0.58 eV. The first polarisation lies along b and the last nearly perpendicular to the ab plane, 90° apart.", "Up to 10 eV, the mean ε₂, smoothed by 0.1 eV, has peaks of 5.6 at 4.3 eV and 6.9 at 7.1 eV.", "The mean index rises by 0.1009 from 656 to 486 nm, for an Abbe number of 13.8, which doesn't count, since the crystal absorbs at or near those wavelengths.", "Sunlight (AM1.5G) offers 4.2 mA/cm² above the band gap of 2.68 eV, of which a film 500 nm thick on a mirror, with no reflection at its front, absorbs 1.5. With only the radiative loss of a perfect absorber with that gap, a film's efficiency would be 3.2%."]}, "run_times": {"this_property": ["HSE06 single point with band energies (14 atoms, 30 k-points, bands at 5 k-points): 17 s on 16 vCPUs (Intel Xeon).", "r²SCAN+rVV10 single point with independent-particle optics (14 atoms, 60 k-points, 130 bands, k·p interpolation between the k-points): 1.9 min on 4 vCPUs (Intel Xeon).", "r²SCAN+rVV10 single point with independent-particle optics (14 atoms, 60 k-points, 1 k-point for the optics, 35 empty bands): 47 s on 4 vCPUs (Intel Xeon).", "Together these used 15 vCPU-minutes."]}}